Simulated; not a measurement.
{"formula": "TbBi2O4Br", "space_group": "P4/mmm", "property": "surface energy and band edges", "of": {"face": "(0 0 1)", "termination": "half a plane of Br, with Bi at 2.15 Å beneath it as cut"}, "method": {"name": "r²SCAN on a slab, with HSE06 for the band edges that are marked so", "program": "our DFT code", "known_error": "In our tests on ten faces, ionisation energies were on average 0.4 eV off in HSE06 and 0.8 in r²SCAN, and up to 1.1 and 1.7 too low (MgO), and seven faces' affinities 0.3 and 0.4 eV off on average, and up to 0.9 and 1.2; the surface energy is untested."}, "notes": ["The band edges are the crystal's own, and leave out the face's states in the gap.", "The cut leaves half of one plane on each side, and a face that ends in a whole plane can have very different values.", "The cut breaks 26.5 Bi–Br (3.49 Å) bonds per nm², for the two new faces together.", "The band edges leave out the 4f levels of Tb, which may really lie in the gap and set the ionisation energy or the affinity.", "The slab is bare and stoichiometric. A learned potential (PET-OMat) chose its cut and starting positions, from which r²SCAN relaxed it, with its middle held. A reconstruction may have been missed.", "The remaining notes are on the crystal's structure and ground state.", "Tb is calculated as trivalent, with its 4f electrons held in the core, so their moment and levels are left out. Its PAW file is pslibrary's, regenerated with an added f projector that was set by agreement with VASP.", "Tb's filled 4f level can really lie above the anions' bands, and narrow the gap greatly.", "The gap in r²SCAN is typically 20 to 30% too narrow, by our tests.", "With spin–orbit coupling a gap in r²SCAN is usually too narrow, so it needn't be nearer the real one than the gap without.", "The ground state's values with spin–orbit coupling are our DFT code's without it, plus the changes that VASP finds in r²SCAN, since our DFT code can't add it with our PAW files that hold 4f electrons in the core."], "caution": "The crystal's structure or ground state is in some doubt; see the notes after the results.", "structure": {"cell": {"a": 3.886, "c": 9.265}, "sites": [["Tb", "1a", 0, 0, 0], ["Bi", "2h", 0.5, 0.5, 0.2683], ["O", "4i", 0, 0.5, 0.1497], ["Br", "1b", 0, 0, 0.5]], "relaxed_in": "r²SCAN", "starting_structure": "a measured one from the Crystallography Open Database", "slab": {"atoms": 48, "thickness_A": 27.8, "surface_cell": {"a": 5.5, "b": 5.5, "gamma": 90.0}}}, "values": {"surface_energy_J_per_m2": 0.36, "ionisation_energy_eV": 7.02, "electron_affinity_eV": 5.23, "ionisation_energy_hse06_eV": 7.4, "electron_affinity_hse06_eV": 5.12, "gap_at_face_eV": 1.68, "filled_surface_states_above_valence_top_eV": 0.11, "tensile_surface_stress_averaged_over_directions_N_per_m": 0.3, "outer_atoms_move_out_from_slab_middle_A": {"Br": -0.28}}, "ground_state": {"method": "r²SCAN", "program": "our DFT code", "energy_above_hull_meV_per_atom": 0, "magnetic_order_without_4f_moments": "none"}, "notes_on_the_results": {"notes": ["The values leave out spin–orbit coupling, which takes the crystal's gap from 1.79 to 1.61 eV, and can move both band edges.", "The remaining notes are on the crystal's structure and ground state.", "The ground state's band edges weren't searched for again with spin–orbit coupling, so its gap with that may be too wide."]}, "run_times": {"this_property": ["The learned potential PET-OMat, first guess at the structure, which DFT may not use (8 atoms): 10 s on 4 vCPUs (AMD EPYC).", "The learned potential PET-OMat, screening and relaxations of candidate slabs, 3 runs (at most 128 atoms): from 62 s (1 face) to 4.6 min (14 faces) on 16 vCPUs (AMD EPYC), summing to 7.6 min.", "Our DFT code, r²SCAN relaxation in a fixed cell, 6 runs (cell with vacuum): from 14 s (32 atoms, 9 k-points, 4 steps) to 64 s (72 atoms, 6 k-points, 7 steps) on 16 vCPUs (AMD EPYC), summing to 3.2 min.", "Our DFT code, r²SCAN single point, 7 runs: from 9 s (16 atoms, 48 k-points) to 36 s (48 atoms, 3 k-points, cell with vacuum) on 4 vCPUs (AMD EPYC), summing to 2.5 min.", "Our DFT code, r²SCAN single point, 5 runs (cell with vacuum): from 15 s (32 atoms, 12 k-points) to 37 s (72 atoms, 8 k-points) on 16 vCPUs (AMD EPYC), summing to 2.0 min.", "Our DFT code, r²SCAN single point with band energies, 3 runs (cell with vacuum): from 37 s (48 atoms, 16 k-points, bands at 17 k-points) to 81 s (72 atoms, 8 k-points, bands at 18 k-points) on 16 vCPUs (AMD EPYC), summing to 2.8 min.", "Our DFT code, r²SCAN single point with band energies, 2 runs (8 atoms, bands at 1 k-point): 6 s (72 k-points) and 6 s (64 k-points) on 4 vCPUs (AMD EPYC).", "Our DFT code, HSE06 single point with band energies (8 atoms, 72 k-points, bands at 2 k-points): 39 s on 16 vCPUs (AMD EPYC).", "Our DFT code, HSE06 single point, 3 runs (cell with vacuum): from 2.8 min (32 atoms, 9 k-points) to 9.7 min (48 atoms, 3 k-points) on 16 vCPUs (AMD EPYC), summing to 17 min.", "Together these used 9.1 vCPU-hours.", "These runs were for 3 cuts of its faces together."]}}